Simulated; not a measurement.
{"formula": "ZnIn6Sb2", "space_group": "P-62m", "property": "Bader charges", "method": {"name": "r²SCAN+rVV10, with Bader's analysis of the density", "program": "our DFT code", "known_error": "In our tests on over 100 crystals, our DFT code's and VASP's mean charges of an element differed by 0.01 e in the median, and by about 0.3 e at most, in perchlorates, where our DFT code's match a calculation with all the electrons."}, "notes": ["Sites are numbered by element in the order of the structure's list, and are given only where an element's atoms differ by 0.05 e or more.", "A Bader charge is not an oxidation state: in a salt it's usually smaller, and in an alloy it also counts how the atoms share the space.", "Our own script averages the atoms' charges, and gives any maximum of the density on a bond between two like atoms of a non-metal or metalloid to those atoms.", "Electrons between the atoms, as in an electride, count as an atom's unless the density has a maximum there.", "The values leave out spin–orbit coupling."], "structure": {"cell": {"a": 7.851, "c": 4.39}, "sites": [["Zn", "1a", 0, 0, 0], ["In", "3f", 0.3866, 0, 0], ["In", "3g", 0.7583, 0, 0.5], ["Sb", "2d", "1/3", "2/3", 0.5]], "relaxed_in": "r²SCAN+rVV10", "starting_structure": "a calculated one from the Alexandria database"}, "values": {"mean_charges_e": {"Zn": -0.25, "In": 0.23, "Sb": -0.57}, "charges_of_unlike_sites_e": {"In1": 0.27, "In2": 0.19}, "mean_basin_volumes_Å3": {"Zn": 18.9, "In": 25.3, "Sb": 31.8}}, "ground_state": {"method": "r²SCAN+rVV10", "program": "our DFT code", "energy_above_hull_meV_per_atom": 124, "magnetic_order": "none"}, "run_times": {"this_property": ["Our DFT code, r²SCAN+rVV10 single point with Bader charges (9 atoms, 588 k-points): 73 s on 4 vCPUs (Intel Xeon)."]}}